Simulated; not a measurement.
{"formula": "Ca2CoSi2O7", "space_group": "P-42_1m", "property": "altermagnetism and spin splitting", "method": {"name": "r²SCAN+U (U = 2.3 eV on Co)", "program": "dft", "known_error": "Its classing of a given order agreed with a second analysis for all 137 antiferromagnets in our tests, and r²SCAN overstated the largest splitting by 40% in the one metal that we set against photoemission (Yang et al., arXiv:2405.12575)."}, "notes": ["The splittings leave out spin–orbit coupling, and are between each band and the same band of the other spin at its k-point. Bands are paired in order of energy, which understates a splitting where they cross.", "A mean splitting is over a k-mesh with points where symmetry allows no splitting, which in our tests made it typically 5% too low, and can hide most of a small one.", "The search can miss an order that alternates from cell to cell, which would be no altermagnet. In our tests on 166 altermagnets that such a search had put below all other sorts of order, a missed one cut that lead by over 25% in a quarter of them, and lay below the altermagnet in two.", "The remaining notes are on the crystal's structure and ground state.", "In our tests on oxides, the gap in r²SCAN with a U missed measured ones by 0.5 eV on average, and was about as often too wide as too narrow.", "r²SCAN+U can choose the wrong magnetic order, or give one to a crystal that really has none."], "values": {"is_altermagnet": true, "largest_spin_moment_within_a_sphere_μB": 2.5, "wave_type": "g", "mean_splitting_in_the_top_1_eV_of_filled_states_eV": 0.0, "mean_splitting_in_the_bottom_1_eV_of_empty_states_eV": 0.0, "largest_splitting_in_those_filled_states_eV": 0.003, "is_clearly_below_other_sorts_of_order": false, "best_other_order_less_best_altermagnet_meV_per_magnetic_atom": 0.0}, "measured": ["Measured: ordered moment 3.1 μB (for Co, give or take 0.2, at 2 K, by neutron diffraction, on a single crystal).", "Measured: ordered moment 3.1 μB (melilite (averaged tetragonal structure), single crystal, for Co, 2 K, single-crystal neutron diffraction)."], "structure": {"cell": {"a": 7.832, "c": 5.003}, "sites": [["Ca", "4e", 0.1692, 0.6692, 0.4992], ["Co", "2a", 0, 0, 0], ["Si", "4e", 0.3592, 0.8592, 0.0699], ["O", "2c", 0, 0.5, 0.8147], ["O", "4e", 0.3571, 0.8571, 0.7506], ["O", "8f", 0.0817, 0.1863, 0.7755]], "relaxed_in": "r²SCAN+U (U = 2.3 eV on Co)", "starting_structure": "a calculated one from the Materials Project"}, "ground_state": {"method": "r²SCAN+U", "program": "dft", "energy_above_hull_meV_per_atom": 15, "magnetic_order": "antiferromagnetic"}, "notes_on_the_results": {"notes": ["In the calculated order, spins are parallel out to 5.00 Å, and opposed in all of the Co–Co pairs at 5.54 Å and in all at 7.46 Å. The real crystal's pattern can be another.", "It is an altermagnet, of g-wave type. No translation or inversion takes one spin's atoms to the other's, but a twofold screw rotation does. So the two spins' bands are split, with a sign that changes across four surfaces through Γ. Of the orders that were searched, the best that isn't an altermagnet lies within 0.5 meV per Co of it, which is too close to rank. That compares the best order of each sort on the structure and k-points of the search's rougher runs, and so leaves out what each gains by relaxing. Some planes of its magnetic atoms lie 5.5 Å apart, and with the spins reversed in every other period across those it would be no altermagnet. With no atom moved, that order lies 1.7 meV per Co higher. The energy that is given for the best other order counts that one too."]}, "run_times": {"this_property": ["r²SCAN+U single point (24 atoms, 32 k-points, spin-polarised): 61 s on 4 vCPUs (Intel Xeon).", "r²SCAN+U single point (48 atoms, 16 k-points, spin-polarised): 58 s on 16 vCPUs (AMD EPYC).", "Together these used 20 vCPU-minutes."]}}